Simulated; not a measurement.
{"reaction": "ScCl3(SMe2) → ScCl3 + Me2S", "what": "Loss of SMe2 from trichloro(dimethyl sulfide)scandium as a neutral molecule, in the gas", "ligands": {"SMe2": "dimethyl sulfide"}, "about": "Each species is calculated as one uncharged molecule in vacuum, in its lowest form found, whatever its form in a real solid, liquid or vapour. Molecules are chosen to fill series, and some have never been made.", "series": ["Loss of SMe2 from MCl3(SMe2) as a neutral molecule, in the gas", "Loss of L from ScCl3L as a neutral molecule, in the gas"], "method": {"program": "The DFT code, in Gaussian basis sets, with all electrons and scalar relativity (X2C).", "structures": "Shapes, conformers and spins were searched with the learned potential OrbMol-v2. The lowest few of each spin were then relaxed in PBE0-D3(BJ), which also gave the harmonic vibrations. That used x2c-TZVPPall on C and H, and the energies' basis on other atoms.", "energies": "Single points on those structures, each with a search for lower electronic states, in x2c-TZVPPall (quadruple zeta from K on) with added diffuse functions, and with no counterpoise correction. Open shells are unrestricted, and so is a singlet where that lowers it. Each species has the spin that is lowest in ωB97M-V, which is the main method. ωB97M(2) is a double hybrid.", "CCSD(T)": "On restricted Hartree–Fock orbitals, in x2c-TZVPPall, plus MP2's change on going to x2c-QZVPPall with added diffuse functions. Hf to Hg instead have cc-pwCVTZ-PP and cc-pwCVQZ-PP, with core potentials. The valence is correlated, with any shells just under it, and the rest is frozen. It isn't extrapolated to a complete basis.", "thermal_terms": "An ideal gas at 1 bar, of rigid rotors with PBE0-D3(BJ)'s unscaled harmonic vibrations. The entropy of modes under about 100 cm⁻¹ is damped by Grimme's formula. Only one conformer counts, so entropies and free energies of floppy molecules are rough. All the methods share these terms, and the spin–orbit shift.", "charges_and_bond_orders": "Intrinsic charges and spin populations come from the DFT code's own form of intrinsic atomic orbitals, and bond orders are Wiberg–Mayer indices in similar orbitals.", "spin_orbit_coupling": "Only degenerate radicals' first-order lowering is counted, from their PBE0 orbitals, or for a free atom from the DFT code's built-in PBE atom."}, "check_against_measurements": "This reaction counts as unchecked, as the check had too few cases like it. On 25 measured binding enthalpies of neutral ligands (mostly CO on transition metals, and amines and ethers on group 13), ωB97M-V is off by a mean of 13 kJ/mol (12%), and misses the marks that were set beforehand.", "check_of_the_search": "Of 139 random reactions that were searched again, with 2.5 times the effort and other random starts, 0 of 263 species and 2 of 32 saddles came out over 4 kJ/mol lower. The largest fall in a barrier was 41 kJ/mol (13%). The reaction enthalpies moved by a mean of 0.1 kJ/mol (0.04%). That leaves out 1 whose repeat hadn't ended.", "products_less_reactants": {"enthalpy_at_298_K_kJ_per_mol": {"ωB97M-V": 127.8, "PBE0-D3(BJ)": 132.3, "r²SCAN-D4": 130.6, "ωB97M(2)": 133.2, "CCSD(T)": 136.1}, "agreement": "The 5 values agree on its sign. They span 8 kJ/mol, or 6% of ωB97M-V's.", "its_parts_kJ_per_mol": {"ωB97M-V electronic energy": 134.3, "spin–orbit shift": 0.0, "PBE0-D3(BJ) zero-point energy": -5.3, "heating to 298 K": -1.2}, "PBE0-D3(BJ)_entropy_at_298_K_J_per_mol_K": 151, "ωB97M-V_Gibbs_energy_at_1_bar_kJ_per_mol": {"298 K": 83, "500 K": 50, "700 K": 18}, "D3(BJ)_dispersion's_part_of_PBE0's_value_kJ_per_mol": 19.6}, "the_broken_bond_in_PBE0-D3(BJ)": {"ligand": "SMe2", "distances_Å": {"Sc–S": 2.612}, "bond_order": 0.47, "relaxed_force_constant_N_per_m": 81, "ligand's_intrinsic_charge_e": 0.25, "ligand's_Bader_charge_e": 0.12, "electronic_energy_to_part_the_unrelaxed_fragments_kJ_per_mol": 145, "their_relaxation_afterwards_kJ_per_mol": {"the rest": -4, "the ligand": -2}}, "ceilings_on_the_rate": {"method": "A rough ceiling, as no path was searched: the equilibrium constant, times the rate at which the two products would rejoin if every collision of hard spheres 5 Å across did so, and at most kT/h. A barrier to rejoining, a change of spin or the need to line up makes the real rate lower, perhaps by powers of ten. It's the forward rate alone, in the high-pressure limit, so a small molecule at a reactor's pressure can be far slower, and a surface far faster. The rates aren't checked against measurements, and an error of 10 kJ/mol changes one 8-fold at 300 °C. The methods share their entropies, whose error can be tenfold too, and isn't in the spread.", "200 °C": {"log10_of_the_rate_per_s": {"ωB97M-V": 3.8, "PBE0-D3(BJ)": 3.3, "r²SCAN-D4": 3.5, "ωB97M(2)": 3.2, "CCSD(T)": 2.9}, "spread_across_methods_in_powers_of_ten": 0.9, "in_ωB97M-V": {"set_by": "the products' parting", "ΔH_kJ_per_mol": 125, "log10_of_the_prefactor_of_exp(−ΔH/RT)_per_s": 17.6}}, "300 °C": {"log10_of_the_rate_per_s": {"ωB97M-V": 6.2, "PBE0-D3(BJ)": 5.8, "r²SCAN-D4": 6.0, "ωB97M(2)": 5.7, "CCSD(T)": 5.5}, "spread_across_methods_in_powers_of_ten": 0.8, "in_ωB97M-V": {"set_by": "the products' parting", "ΔH_kJ_per_mol": 123, "log10_of_the_prefactor_of_exp(−ΔH/RT)_per_s": 17.5}}, "400 °C": {"log10_of_the_rate_per_s": {"ωB97M-V": 8.0, "PBE0-D3(BJ)": 7.6, "r²SCAN-D4": 7.7, "ωB97M(2)": 7.5, "CCSD(T)": 7.3}, "spread_across_methods_in_powers_of_ten": 0.6, "in_ωB97M-V": {"set_by": "the products' parting", "ΔH_kJ_per_mol": 122, "log10_of_the_prefactor_of_exp(−ΔH/RT)_per_s": 17.4}}}, "species": [{"species": "ScCl3(SMe2)", "name": "trichloro(dimethyl sulfide)scandium", "formula": "C2H6Cl3SSc", "spin": "singlet", "starts_relaxed": {"by the learned potential": 32, "by DFT, until clearly higher": 1}, "in_PBE0-D3(BJ)": {"bonds_to_the_centre": [{"ligand": "Cl", "count": 2, "distances_Å": {"Sc–Cl": 2.295}, "bond_order": 0.88, "relaxed_force_constant_N_per_m": 195, "ligand's_intrinsic_charge_e": -0.47}, {"ligand": "Cl", "count": 1, "distances_Å": {"Sc–Cl": 2.305}, "bond_order": 0.85, "relaxed_force_constant_N_per_m": 186, "ligand's_intrinsic_charge_e": -0.49}, {"ligand": "SMe2", "count": 1, "distances_Å": {"Sc–S": 2.612}, "bond_order": 0.47, "relaxed_force_constant_N_per_m": 81, "ligand's_intrinsic_charge_e": 0.25}], "angles_degrees": {"Cl–Sc–Cl": [117, 122], "Cl–Sc–S": [97]}, "centre's_charge_e": {"intrinsic": 1.18, "Bader": 1.97}, "dipole_moment_D": 5.45, "highest_filled_level_eV": -8.61, "orbital_gap_eV": 6.8, "zero_point_energy_kJ_per_mol": 213.5, "entropy_at_298_K_J_per_mol_K": 462, "strongest_harmonic_infrared_bands_[cm⁻¹,km/mol]": [[290, 27], [338, 23], [445, 143], [458, 156], [1465, 23]], "atoms_Å": "Sc 0.000 0.000 0.000; Cl -1.040 -0.212 -2.035; Cl 1.365 -1.646 0.831; Cl -0.968 1.431 1.527; C 0.951 3.088 -1.225; S 1.893 1.619 -0.785; C 2.620 2.118 0.784; H 0.274 3.358 -0.416; H 1.640 3.902 -1.446; H 0.378 2.839 -2.116; H 3.346 2.910 0.607; H 3.123 1.242 1.191; H 1.843 2.447 1.472"}}, {"species": "ScCl3", "name": "scandium trichloride", "formula": "Cl3Sc", "spin": "singlet", "starts_relaxed": {"by the learned potential": 16, "by DFT, until clearly higher": 3}, "in_PBE0-D3(BJ)": {"bonds_to_the_centre": [{"ligand": "Cl", "count": 3, "distances_Å": {"Sc–Cl": 2.269}, "bond_order": 0.94, "relaxed_force_constant_N_per_m": 221, "ligand's_intrinsic_charge_e": -0.44}], "angles_degrees": {"Cl–Sc–Cl": [120]}, "centre's_charge_e": {"intrinsic": 1.32, "Bader": 2.01}, "dipole_moment_D": 0.01, "highest_filled_level_eV": -9.26, "orbital_gap_eV": 6.06, "zero_point_energy_kJ_per_mol": 9.4, "entropy_at_298_K_J_per_mol_K": 330, "strongest_harmonic_infrared_bands_[cm⁻¹,km/mol]": [[481, 384]], "atoms_Å": "Sc 0.000 0.000 0.000; Cl -1.474 -0.930 -1.454; Cl -0.661 0.530 2.105; Cl 2.135 0.407 -0.653"}}, {"species": "Me2S", "name": "dimethyl sulfide", "formula": "C2H6S", "smiles": "CSC", "spin": "singlet"}], "run_times": ["search over shapes, conformers and spins, with the learned potential OrbMol-v2, 3 runs (4 to 13 atoms): 13 to 75 s each on 4 vCPUs (AMD EPYC).", "PBE0-D3(BJ) relaxations and vibrations, in the DFT code (13 atoms): 185 s on 8 vCPUs (AMD EPYC).", "single points in four functionals, with PBE0's charges and bond orders, in the DFT code (13 atoms): 119 s on 8 vCPUs (AMD EPYC).", "PBE0-D3(BJ) relaxations and vibrations, in the DFT code, 2 runs (4 to 9 atoms): 12 to 143 s each on 4 vCPUs (AMD EPYC).", "single points in four functionals, with PBE0's charges and bond orders, in the DFT code, 2 runs (4 to 9 atoms): 29 to 61 s each on 4 vCPUs (AMD EPYC).", "CCSD(T) in a triple-zeta basis, and MP2 in a quadruple-zeta one, in the DFT code (13 atoms): 268 s on 16 vCPUs (AMD EPYC).", "CCSD(T) in a triple-zeta basis, and MP2 in a quadruple-zeta one, in the DFT code, 2 runs (4 to 9 atoms): 10 to 23 s each on 8 vCPUs (AMD EPYC).", "PBE0-D3(BJ) single points of the two unrelaxed fragments, in the DFT code (4 atoms): 8 s on 4 vCPUs (AMD EPYC)."]}